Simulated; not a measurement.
{"formula": "RuRhSb6", "space_group": "C2/m", "property": "orbital make-up of the electronic states", "method": {"name": "r²SCAN+rVV10, with Löwdin's projections of the states", "program": "our DFT code", "known_error": "In our tests on 61 crystals, our DFT code and VASP agreed within 0.05 eV on a centre and 1 point on a share nine times in ten, but another choice of orbitals often changes a share by 10 to 60% of itself, and typically moves a centre by 0.1 eV, or by 0.3 for an early metal's d and 0.7 for a metal's p."}, "notes": ["Our DFT code projects the states on free atoms' orbitals, made orthogonal by Löwdin's method, and our own script averages over energy, so counts and shares are approximate.", "A shell's centre is the mean energy of the middle 80% of its filled states, over all its element's atoms, and its marks are the means around their 10% and 90% points. Its count includes its share of the bonds, so a formally empty shell has one too.", "Energies are from the Fermi level, and states are counted down to −12 eV, or −17 for Sb 5s and Sb 5p. A shell may have gaps between its marks, so its centre is a mean and needn't be a level. Weight in a distant band can pull a mark far out, and the centre too.", "Densities of states are of both spins, and are converged to about 5%, except beside narrow peaks and in dips. Those at the Fermi level are averaged over about 0.1 eV, so beside a steep edge they take in its tail.", "The rest of the states lies in shells that aren't named, such as most elements' outer s, or in no orbital, as between the atoms. Most metals' empty p shells aren't projected on, so their neighbours' counts and shares take in part of that weight.", "These states are calculated without spin–orbit coupling, which would split Sb 5p."], "values": {"filled_shells": {"Ru 4d": {"electrons_per_atom": 7.7, "centre_eV": -1.79, "lower_mark_eV": -4.4, "upper_mark_eV": -0.4}, "Rh 4d": {"electrons_per_atom": 8.5, "centre_eV": -2.47, "lower_mark_eV": -4.5, "upper_mark_eV": -1.1}, "Sb 5s": {"electrons_per_atom": 1.7, "centre_eV": -8.97, "lower_mark_eV": -11.2, "upper_mark_eV": -4.7}, "Sb 5p": {"electrons_per_atom": 3.2, "centre_eV": -2.71, "lower_mark_eV": -6.6, "upper_mark_eV": -0.5}}, "states_at_the_fermi_level_per_eV_per_atom": 0.43, "mean_states_per_eV_per_atom_in_ranges_from_the_fermi_level": {"−1.5 to 0 eV": 0.96, "−0.3 to 0 eV": 0.82, "0 to 0.3 eV": 0.37, "0 to 1.5 eV": 0.1}, "shares_at_the_fermi_level_percent": {"Sb 5p": 66, "Ru 4d": 25, "Rh 4d": 4, "Sb 5s": 2, "the rest": 3}, "states_at_the_fermi_level_per_eV_per_atom_of_its_element": {"Ru 4d": 0.87, "Rh 4d": 0.14, "Sb 5s": 0.01, "Sb 5p": 0.38}}, "structure": {"cell": {"a": 13.1, "b": 9.279, "c": 9.276, "beta": 134.88}, "sites": [["Ru", "4e", 0.25, 0.25, 0], ["Rh", "4f", 0.25, 0.25, 0.5], ["Sb", "4i", 0.157, 0, 0.5017], ["Sb", "4i", 0.161, 0, 0.8169], ["Sb", "8j", 0.0016, 0.3446, 0.6607], ["Sb", "8j", 0.1552, 0.1591, 0.1541]], "relaxed_in": "r²SCAN+rVV10", "starting_structure": "a calculated one from the Alexandria database"}, "ground_state": {"method": "r²SCAN+rVV10", "program": "our DFT code", "energy_above_hull_meV_per_atom": 34, "magnetic_order": "none"}, "notes_on_the_results": {"notes": ["Within 1.5 eV of the Fermi level the density of states, per eV and atom and averaged over about 0.1 eV, is highest (1.11) at −1.15 eV. Unaveraged, it is under 0.002, as in a gap or a very light band, from about +1.00 to +1.25 eV."]}, "run_times": {"this_property": ["Our DFT code, r²SCAN+rVV10 single point with density of states (16 atoms, 6×6×6 k-mesh, 10×10×10 k-mesh for the density of states): 1.8 min on 16 vCPUs (AMD EPYC)."]}}